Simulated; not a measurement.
{"formula": "Na5Fe3F14", "space_group": "P4/mnc", "property": "band gap and magnetic moments under pressure", "method": {"name": "r²SCAN+U (U = 2.5 eV on Fe), from cells of slightly less and more volume with the shape and atoms relaxed, at 0 K", "program": "dft", "known_error": "In our tests of r²SCAN on nine mostly stiff crystals without moments, the gap's dE/d ln V was on average 1.0 eV from the measured one and its dE/dP 7 meV per GPa, though a soft crystal's error per GPa can be many times that, and those tests say nothing of a magnet's slopes."}, "notes": ["The remaining notes are on the crystal's structure and ground state.", "In our tests on five chlorides and bromides, the gap in r²SCAN with a U was up to 1.5 eV too narrow. We have tested no fluoride, whose gap may be several eV too narrow.", "r²SCAN+U can choose the wrong magnetic order, or give one to a crystal that really has none."], "caution": "Some of these results are doubtful; see the notes after them.", "values": {"gap_slope_with_pressure_meV_per_GPa": null, "gap_slope_with_log_volume_eV": null, "least_direct_gap_slope_with_log_volume_eV": null, "log_moment_slope_with_log_volume": 0.0, "hydrostatic_bulk_modulus_GPa": 44.5}, "structure": {"cell": {"a": 7.276, "c": 10.432}, "sites": [["Na", "2a", 0, 0, 0], ["Na", "8g", 0.2192, 0.7192, 0.25], ["Fe", "2b", 0, 0, 0.5], ["Fe", "4c", 0, 0.5, 0], ["F", "4e", 0, 0, 0.317], ["F", "8h", 0.2523, 0.593, 0], ["F", "16i", 0.0434, 0.3135, 0.1274]], "relaxed_in": "r²SCAN+U (U = 2.5 eV on Fe)", "starting_structure": "a calculated one from the Materials Project"}, "ground_state": {"method": "r²SCAN+U", "program": "dft", "energy_above_hull_meV_per_atom": 14, "band_gap_eV": 3.43, "magnetic_order": "ferrimagnetic", "kind_of_order_is_decided_in_this_method": false}, "notes_on_the_results": {"notes": ["With 2% less and more volume (steps of 0.02 in ln V), and the shape and atoms relaxed, in the same magnetic order, the pressure changes by +0.95 and −0.83 GPa, which is a bulk modulus of 44.5 GPa. Each 1% of volume changes a by 0.33% and c by 0.34%.", "The r²SCAN+U gap changes by −13 meV when squeezed and by +3 meV when stretched. Those make no single slope. The squeezed side alone gives a dE/d ln V of 0.67 eV and the stretched side 0.15, and neither counts as a result.", "The least direct gap changes by −13 meV when squeezed and by +3 meV when stretched. Those make no single slope. The squeezed side alone gives a dE/d ln V of 0.67 eV and the stretched side 0.15, and neither counts as a result.", "The integral of the spin density's size, which is 0.66 μB per atom, changes by 0.00% when squeezed and by 0.00% when stretched, so d ln m/d ln V is 0.00. The net moment doesn't change.", "A small strain leads to a lower energy, so the structure may be unstable, and these results are for it with its symmetry kept.", "The remaining notes are on the crystal's structure and ground state.", "The crystal's relaxation began in space group P4_22_12 with 44 atoms in the primitive cell, and ended within 0.03 Å of the higher symmetry of space group P4/mnc.", "Another structure of this formula, a measured one (COD 1507764) in space group P2_1/c, lies 5 meV per atom below the crystal.", "The magnetic order is undecided, since the lowest states are too close to rank with confidence."]}, "run_times": {"this_property": ["r²SCAN+U relaxation in a fixed cell, 6 runs (88 atoms, 36 k-points, spin-polarised): from 82 s (1 step) to 13 min (9 steps) on 16 vCPUs, summing to 36 min.", "r²SCAN+U single point, 2 runs (44 atoms, 72 k-points, spin-polarised): 45 s to 2.6 min each on 16 vCPUs (Intel Xeon).", "r²SCAN+U single point with band energies, 3 runs (44 atoms, 72 k-points, spin-polarised): from 47 s to 86 s (both of those: bands at 35 k-points) on 16 vCPUs, summing to 3.0 min.", "Together these used 11 vCPU-hours."]}}